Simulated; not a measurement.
{"formula": "Nb4MoGe3", "space_group": "I4/mcm", "property": "orbital make-up of the electronic states", "method": {"name": "r²SCAN, with Löwdin's projections of the states", "program": "our DFT code", "known_error": "In our tests on 61 crystals, our DFT code and VASP agreed within 0.05 eV on a centre and 1 point on a share nine times in ten, but another choice of orbitals often changes a share by 10 to 60% of itself, and typically moves a centre by 0.1 eV, or by 0.3 for an early metal's d and 0.7 for a metal's p."}, "notes": ["Our DFT code projects the states on free atoms' orbitals, made orthogonal by Löwdin's method, and our own script averages over energy, so counts and shares are approximate.", "A shell's centre is the mean energy of the middle 80% of its filled states, over all its element's atoms, and its marks are the means around their 10% and 90% points. Its count includes its share of the bonds, so a formally empty shell has one too.", "Energies are from the Fermi level, and states are counted down to −17 eV. A shell may have gaps between its marks, so its centre is a mean and needn't be a level. Weight in a distant band can pull a mark far out, and the centre too.", "Densities of states are of both spins, and are converged to about 5%, except beside narrow peaks and in dips. Those at the Fermi level are averaged over about 0.1 eV, so beside a steep edge they take in its tail.", "The rest of the states lies in shells that aren't named, such as most elements' outer s, or in no orbital, as between the atoms. Most metals' empty p shells aren't projected on, so their neighbours' counts and shares take in part of that weight."], "structure": {"cell": {"a": 10.117, "c": 5.094}, "sites": [["Nb", "16k", 0.0774, 0.2239, 0], ["Mo", "4b", 0, 0.5, 0.25], ["Ge", "4a", 0, 0, 0.25], ["Ge", "8h", 0.1633, 0.6633, 0]], "relaxed_in": "r²SCAN", "starting_structure": "a calculated one from the Alexandria database"}, "values": {"filled_shells": {"Nb 4d": {"electrons_per_atom": 4.3, "centre_eV": -2.46, "lower_mark_eV": -6.0, "upper_mark_eV": -0.6}, "Mo 4d": {"electrons_per_atom": 5.2, "centre_eV": -2.8, "lower_mark_eV": -5.3, "upper_mark_eV": -0.8}, "Ge 4s": {"electrons_per_atom": 1.2, "centre_eV": -9.71, "lower_mark_eV": -11.4, "upper_mark_eV": -5.8}, "Ge 4p": {"electrons_per_atom": 2.8, "centre_eV": -3.87, "lower_mark_eV": -6.2, "upper_mark_eV": -1.8}}, "states_at_the_fermi_level_per_eV_per_atom": 0.6, "mean_states_per_eV_per_atom_in_ranges_from_the_fermi_level": {"−1.5 to 0 eV": 0.62, "−0.3 to 0 eV": 0.5, "0 to 0.3 eV": 0.62, "0 to 1.5 eV": 0.64}, "shares_at_the_fermi_level_percent": {"Nb 4d": 68, "Mo 4d": 18, "Ge 4p": 8, "Ge 4s": 1, "the rest": 5}, "states_at_the_fermi_level_per_eV_per_atom_of_its_element": {"Nb 4d": 0.81, "Mo 4d": 0.88, "Ge 4s": 0.013, "Ge 4p": 0.13}}, "ground_state": {"method": "r²SCAN", "program": "our DFT code", "energy_above_hull_meV_per_atom": 0, "magnetic_order": "none"}, "notes_on_the_results": {"notes": ["Within 1.5 eV of the Fermi level the density of states, per eV and atom and averaged over about 0.1 eV, is highest (1.08) at the upper end of that range. Within 1.5 eV of the Fermi level it is lowest (0.39) at −0.30 eV."]}, "run_times": {"this_property": ["Our DFT code, r²SCAN single point with density of states (16 atoms, 8×8×8 k-mesh, 15×15×15 k-mesh for the density of states): 56 s on 16 vCPUs (AMD EPYC)."]}}